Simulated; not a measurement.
{"film": "amorphous In–Zn oxide (In:Zn = 1:1)", "defect": "an oxygen vacancy", "method": "Plane-wave PAW DFT in VASP 6.6.1, with the potentials In_d, Ga_d_GW, Zn, O and H, at 450 eV, in a periodic amorphous cell of about 72 metal atoms, made self-consistent at the one k-point (¼, ¼, ¼). Each run begins with a rough one in PBEsol, which in a charged cell gives a BRMIX warning, as it starts from neutral atoms. Every run is a single point at a structure that r²SCAN relaxed in our DFT code, in a cell that a learned potential had quenched. A defect's structure is a minimum from a search about one site. It needn't be the lowest there, nor its charge the stable one. The cell has one defect for about 100 O, and a uniform background cancels any charge. Its O are matched to the perfect film's by the least movement, which also names any vacant site, and a distance from the defect is from the nearest of that site and its H. r²SCAN and LAK are meta-GGAs, and HSE06 is a screened hybrid. A hyperfine coupling, as ESR or ENDOR sees it, is between the cell's one unpaired electron and a nucleus, with the atoms at rest, scalar relativity and no spin–orbit coupling. It has an isotropic (Fermi contact) part and a dipolar one, and its principal values include both. The core's polarisation is included for O, and left out for the metals. The nuclear g-factors are 5.586 for ¹H, −0.758 for ¹⁷O, 1.231 for ¹¹⁵In, 1.344 for ⁶⁹Ga and 0.350 for ⁶⁷Zn, from PySCF's table. An atom's spin is that within its own sphere, so the atoms' spins add up to less than one, and H's small sphere holds only about 37% of a neutral H atom's. The spread is the share of the atoms over which the spin lies, by the participation ratio of their spins' sizes. The pattern's standard deviation is that in field of all the ESR lines together, resolved splittings included, from the couplings of all the cell's In, Ga and H, taken as those isotopes, over all directions, at a g of 2 and in a much greater field. It isn't one line's width, and where one nucleus gives most of it, ESR may see separate lines. In, Ga and Zn count as bonded to O within 2.65, 2.35 and 2.5 Å, and to H within 2.45, 2.2 and 2.25, and H to O within 1.3.", "film's_making": "The film is modelled by 7 cubic, periodic and stoichiometric cells of 162 atoms, with no surface and no hydrogen of their own. A learned potential cooled each from a melt, at 10 K/ps from 1,900 to 700 K, at no pressure. 5 more of this film's cells were dropped for beginning to crystallise. r²SCAN relaxed the cells to zero pressure, though a cube keeps a shear stress of about 1 GPa, and aged them: it put a vacancy (neutral, and +2) or a proton at each O, or a hydride beside each metal atom, relaxed, undid that and relaxed again, and kept any form that was over 0.04 eV lower with no O–O or metal–metal bond. A wider search can still find lower ones. A sputtered or ALD film isn't made so, and its structure may differ.", "known_errors": "Such a form is almost never the stable one, and many sites have none. Of about 2,100, 99% lay over the mean of the two neighbouring charges in HSE06, and a neutral H atom by 1.7 to 3.2 eV. In eight small radicals in r²SCAN, each element's largest principal values were on average within 3% of those of PySCF with all electrons. In another, whose spin lies in a p orbital of O, r²SCAN's isotropic part there was 50% too large, and HSE06's 4%. At a Zn with spin in its d shell, the core's term that is left out can exceed the isotropic coupling. In six defects' cells in r²SCAN, four k-points moved the largest isotropic coupling by at most 3%, though in three the gap closed, so a larger cell, which wasn't tried, might not hold the electron so. LAK's and HSE06's values are at r²SCAN's structure, and would differ at their own. No second code has repeated a film.", "lab_check": "Against the largest principal values at ten nuclei, of interstitial Zn in ZnSe, H in CaF₂, muonium in MgO and the radicals ZnH, GaO and InO, HSE06's median miss was 5%, with eight within 30%, which passes our bars of 15% and three quarters. r²SCAN's was 5%, and LAK's 6%. But the only Ga and In among them, in GaO and InO, were 46 and 68% too small in HSE06, 30 and 44% in r²SCAN, and 10 and 12% in LAK. We found no measured coupling of a vacancy, or in a film.", "series": "Hyperfine couplings: oxygen vacancies in amorphous In–Zn oxide (In:Zn = 1:1)", "cell": {"name": "cell 6, site 82", "atoms_with_no_defect": "In36 Zn36 O90", "side_Å": 12.78, "film's_density_g/cm³": 6.32}, "charge": "+1", "metals_about_the_vacant_site_in_the_perfect_film": "In3", "atoms_within_4_Å_of_the_defect_or_described_below,_by_their_numbers_in_this_cell,_xyz_in_Å": "the vacant site: 0.00 0.00 0.00; In 28: 0.96 -1.00 -1.69; In 1: -1.17 1.25 -1.37; In 33: -0.01 -0.46 2.37; O 100: -0.74 -0.40 -2.71; O 82: -0.34 1.61 2.34; O 157: 2.17 -1.98 -0.35; O 160: 0.59 2.55 -1.63; O 145: 0.99 -2.22 1.97; O 149: -1.98 -1.19 2.27; Zn 51: -3.08 -0.14 0.99; O 142: -3.14 0.49 -0.90; O 92: 2.17 0.22 2.55; O 143: -1.71 2.91 -0.03; Zn 67: 2.78 -1.36 1.38; In 2: 2.54 1.85 -1.61; O 112: 1.99 2.90 0.66; O 144: 1.95 0.33 -3.03; O 89: -2.49 -2.40 -1.35; Zn 50: 0.70 -3.60 0.70; Zn 71: -1.99 2.47 2.02; In 4: 0.23 3.85 0.17; In 15: 1.65 2.33 2.77; In 25: -2.16 -1.84 -3.32", "about_this_form": ["In r²SCAN this form's highest filled level lies over the conduction edge or within 0.6 eV of it, so in a larger cell the band may take its electrons.", "The perfect film here is a lower form of the cell, to which the search for this defect led."], "electrons": "one more than O²⁻, OH⁻, H⁻ and H₂ need", "spin's_spread": {"r²SCAN": 0.094, "LAK": 0.083, "HSE06": 0.075}, "atom_with_the_most_spin_in_its_sphere": {"r²SCAN": "O 100", "LAK": "O 100", "HSE06": "O 100"}, "nuclei,_which_are_any_H_and_the_atoms_with_the_most_spin_or_contact_density": [{"nucleus": "¹⁷O of atom 100", "neighbours_(and_how_many_O_each_metal_has)": "In at 2.07 Å (4 O), Zn at 2.10 Å (5 O), In at 2.12 Å (5 O), In at 2.16 Å (5 O)", "from_the_defect_Å": 2.83, "in_the_perfect_film": "Zn at 2.00 Å (4 O), In at 2.10 Å (5 O), In at 2.12 Å (5 O), In at 2.21 Å (6 O)", "moved_from_there_Å": 0.09, "spin_in_s,_p_and_d": {"r²SCAN": "0.009 0.077 0.000", "LAK": "0.010 0.084 0.000", "HSE06": "0.011 0.080 0.000"}, "isotropic_coupling_MHz": {"r²SCAN": -84, "LAK": -88, "HSE06": -95}, "principal_values_MHz": {"r²SCAN": [-68, -69, -115], "LAK": [-73, -73, -119], "HSE06": [-78, -79, -128]}}, {"nucleus": "¹¹⁵In of atom 28", "neighbours": "O at 2.05, 2.07, 2.09 and 2.13 Å; nearest metal In at 3.11 Å", "from_the_defect_Å": 2.18, "in_the_perfect_film": "O at 2.08, 2.11, 2.12, 2.12 and 2.13 Å; nearest metal In at 3.05 Å", "moved_from_there_Å": 0.13, "spin_in_s,_p_and_d": {"r²SCAN": "0.038 0.030 0.012", "LAK": "0.040 0.033 0.011", "HSE06": "0.045 0.030 0.013"}, "isotropic_coupling_MHz": {"r²SCAN": 1152, "LAK": 1182, "HSE06": 1252}, "principal_values_MHz": {"r²SCAN": [1113, 1120, 1223], "LAK": [1137, 1144, 1266], "HSE06": [1209, 1215, 1331]}}, {"nucleus": "¹¹⁵In of atom 1", "neighbours": "O at 2.10, 2.16, 2.17, 2.20 and 2.21 Å; nearest metal Zn at 3.05 Å", "from_the_defect_Å": 2.19, "in_the_perfect_film": "O at 2.10, 2.12, 2.21, 2.21, 2.22 and 2.29 Å; nearest metal In at 3.05 Å", "moved_from_there_Å": 0.1, "spin_in_s,_p_and_d": {"r²SCAN": "0.032 0.024 0.006", "LAK": "0.033 0.027 0.006", "HSE06": "0.038 0.025 0.006"}, "isotropic_coupling_MHz": {"r²SCAN": 953, "LAK": 920, "HSE06": 1048}, "principal_values_MHz": {"r²SCAN": [923, 924, 1014], "LAK": [884, 885, 990], "HSE06": [1013, 1015, 1116]}}, {"nucleus": "¹⁷O of atom 157", "neighbours_(and_how_many_O_each_metal_has)": "Zn at 1.94 Å (4 O), In at 2.05 Å (4 O), In at 2.15 Å (6 O), Zn at 2.42 Å (5 O)", "from_the_defect_Å": 2.96, "in_the_perfect_film": "Zn at 1.92 Å (4 O), In at 2.08 Å (5 O), In at 2.10 Å (6 O), Zn at 2.41 Å (5 O)", "moved_from_there_Å": 0.14, "spin_in_s,_p_and_d": {"r²SCAN": "0.006 0.045 0.000", "LAK": "0.006 0.052 0.000", "HSE06": "0.007 0.046 0.000"}, "isotropic_coupling_MHz": {"r²SCAN": -56.1, "LAK": -57.8, "HSE06": -59.3}, "principal_values_MHz": {"r²SCAN": [-47.3, -47.5, -73.4], "LAK": [-48.5, -49.1, -75.6], "HSE06": [-49.9, -50.1, -78.0]}}, {"nucleus": "¹¹⁵In of atom 33", "neighbours": "O at 2.06, 2.09, 2.11, 2.11 and 2.29 Å; nearest metal Zn at 3.10 Å", "from_the_defect_Å": 2.42, "in_the_perfect_film": "O at 2.09, 2.15, 2.15, 2.16, 2.25 and 2.32 Å; nearest metal Zn at 3.05 Å", "moved_from_there_Å": 0.27, "spin_in_s,_p_and_d": {"r²SCAN": "0.005 0.003 0.002", "LAK": "0.004 0.002 0.003", "HSE06": "0.006 0.003 0.002"}, "isotropic_coupling_MHz": {"r²SCAN": 156, "LAK": 104, "HSE06": 154}, "principal_values_MHz": {"r²SCAN": [150, 151, 167], "LAK": [98, 98, 115], "HSE06": [148, 148, 167]}}, {"nucleus": "¹¹⁵In of atom 25", "neighbours": "O at 2.08, 2.12, 2.12, 2.13 and 2.25 Å; nearest metal In at 3.20 Å", "from_the_defect_Å": 4.37, "in_the_perfect_film": "O at 2.08, 2.10, 2.12, 2.14 and 2.27 Å; nearest metal In at 3.20 Å", "moved_from_there_Å": 0.04, "spin_in_s,_p_and_d": {"r²SCAN": "0.003 0.001 0.001", "LAK": "0.003 0.001 0.001", "HSE06": "0.004 0.002 0.001"}, "isotropic_coupling_MHz": {"r²SCAN": 100, "LAK": 80, "HSE06": 105}, "principal_values_MHz": {"r²SCAN": [96, 97, 105], "LAK": [77, 78, 86], "HSE06": [101, 102, 111]}}], "ESR_pattern's_standard_deviation_mT": {"whole": {"r²SCAN": 156.1, "LAK": 155.1, "HSE06": 169.7}, "without_the_nucleus_that_adds_most": {"r²SCAN": 101.8, "LAK": 96.5, "HSE06": 110.8}}, "run_times": ["r²SCAN single point with spin, and hyperfine couplings, in VASP (161 atoms): 1,748 s on 16 vCPUs (AMD EPYC).", "LAK single point with spin, and hyperfine couplings, in VASP (161 atoms): 2,107 s on 16 vCPUs (Intel Xeon).", "HSE06 single point with spin, and hyperfine couplings, in VASP (161 atoms): 2,211 s on 32 vCPUs (Intel Xeon)."]}